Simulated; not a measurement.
{"formula": "GaV3O9", "space_group": "C2/c", "property": "elastic stiffness", "method": {"name": "r²SCAN, from the stresses under strains of about 1% with the atoms relaxed, at 0 K", "program": "dft", "known_error": "In our tests of r²SCAN on semiconductors and insulators without moments, the bulk modulus was typically 6% from the measured one (167 crystals), and the shear modulus 4%, mostly too high (57)."}, "notes": ["The constants are the independent ones, in Voigt's notation, with x along a and y in the plane of a and b.", "The first three moduli are a polycrystal's, as Hill's means of Reuss's and Voigt's bounds, and they give the sound speeds and the Debye temperature. The hydrostatic bulk modulus is a single crystal's, in the limit of zero pressure. The minimum conductivity is Cahill's estimate of what vibrations alone would carry in the same solid fully disordered, at high temperature, and isn't the crystal's.", "An elastically stable crystal can still have unstable vibrations.", "The remaining notes are on the crystal's structure and ground state.", "In our tests on thirteen oxides of pentavalent V, the gap in r²SCAN was from 13% narrower than the measured one to 30% wider, and more often wider."], "structure": {"cell": {"a": 13.937, "b": 6.938, "c": 9.948, "beta": 125.86}, "sites": [["Ga", "4c", 0.25, 0.25, 0], ["V", "4e", 0, 0.4815, 0.25], ["V", "8f", 0.1228, 0.1033, 0.1814], ["O", "4a", 0, 0, 0], ["O", "8f", 0.0732, 0.3318, 0.1949], ["O", "8f", 0.1007, 0.3823, 0.9082], ["O", "8f", 0.1645, 0.0321, 0.8443], ["O", "8f", 0.2334, 0.1286, 0.1637]], "relaxed_in": "r²SCAN", "starting_structure": "a calculated one from the Alexandria database"}, "values": {"bulk_modulus_GPa": 44.0, "shear_modulus_GPa": 30.3, "young_modulus_GPa": 73.9, "poisson_ratio": 0.22, "elastically_stable": true, "elastic_constants_GPa": {"C11": 75.4, "C12": 33.8, "C13": 14.6, "C22": 101, "C23": 31.9, "C33": 72.1, "C44": 20.5, "C55": 41.5, "C66": 41.4, "C15": -7.1, "C25": 3.8, "C35": 6.4, "C46": 2.6}, "density_g_per_cm3": 3.12, "hydrostatic_bulk_modulus_GPa": 42.6, "bulk_modulus_bounds_GPa": [42.6, 45.5], "shear_modulus_bounds_GPa": [28.7, 31.9], "universal_anisotropy_index": 0.63, "bulk_over_shear_modulus": 1.45, "young_moduli_along_x_y_z_GPa": [62.0, 76.5, 61.0], "linear_compressibilities_along_x_y_z_per_TPa": [9.72, 3.35, 10.4], "longitudinal_sound_speed_km_per_s": 5.2, "transverse_sound_speed_km_per_s": 3.12, "mean_sound_speed_km_per_s": 3.45, "debye_temperature_K": 416, "minimum_lattice_thermal_conductivity_W_per_m_K": 1.0}, "ground_state": {"method": "r²SCAN", "program": "dft", "energy_above_hull_meV_per_atom": 4, "magnetic_order": "none"}, "run_times": {"this_property": ["r²SCAN relaxation in a fixed cell for the elastic constants, 9 runs (26 atoms, 60 k-points): from 12 s (2 steps) to 42 s (6 steps) on 16 vCPUs (AMD EPYC), summing to 4.3 min."]}}